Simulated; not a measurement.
{"formula": "LuCu2O4", "space_group": "C2/c", "property": "band gap", "method": {"name": "HSE06, without phonons or spin–orbit coupling", "program": "dft", "known_error": "In our tests on nine magnetic oxides of copper, HSE06's gap was always wider than the measured one, by 1.4 eV on average."}, "notes": ["HSE06's band edges were sought on its k-mesh, at points where the ground state's bands lie at or near their edges, and where its own levels pointed to a narrower gap. So a place that symmetry doesn't fix is usually taken from those bands, and is only rough.", "HSE06 can hold up moments and open a false gap in a compound of more than divalent copper that is really a metal.", "Coordinates of k are in the reciprocal axes of the conventional cell.", "The remaining notes are on the crystal's structure and ground state.", "r²SCAN can choose the wrong magnetic order, or give one to a crystal that really has none."], "values": {"band_gap_eV": 1.83, "gap_type": "indirect", "valence_top_at": "near k = (0.31, 0.77, −0.04)", "conduction_bottom_at": "zone-boundary point k = (0, 1, 0)", "least_direct_gap_eV": 1.88, "least_direct_gap_at": "near k = (0.11, 1, 0.05)", "sizes_of_the_largest_moments_within_atomic_spheres_μB": {"Cu": 0.7}}, "structure": {"cell": {"a": 7.744, "b": 9.488, "c": 5.533, "beta": 133.65}, "sites": [["Lu", "4e", 0, 0.3752, 0.25], ["Cu", "4a", 0, 0, 0], ["Cu", "4c", 0.25, 0.25, 0], ["O", "8f", 0.1561, 0.1793, 0.2026], ["O", "8f", 0.2055, 0.4259, 0.0966]], "relaxed_in": "r²SCAN", "starting_structure": "a guess, made by putting other elements into another crystal's structure, and relaxing or resizing it with learned potentials"}, "ground_state": {"method": "r²SCAN", "program": "dft", "energy_above_hull_meV_per_atom": 0, "band_gap_eV": 0.37, "magnetic_order": "antiferromagnetic"}, "run_times": {"this_property": ["HSE06 single point with band energies (14 atoms, 60 k-points, bands at 6 k-points, spin-polarised): 4.0 min on 16 vCPUs (AMD EPYC)."]}}